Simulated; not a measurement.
{"formula": "NbCoRhGa", "space_group": "F-43m", "property": "magnetic ground state among collinear orders", "method": {"name": "r²SCAN", "program": "dft", "known_error": "On metals of V to Ni other than oxides and halides in our tests, it told rightly whether a magnet has a net moment or is an antiferromagnet in 82 of 96, made strong magnets' net moments 14% too large on average, and gave moments to 13 of 22 that have no magnetic order. Its competing phases and elements may have used any of our builds. Put on one zero, their energies agreed within 0.13 meV per atom in nine of ten, but about one magnetic run in fifty ended in another state."}, "notes": ["The moments are spins alone, and a site's is that within a sphere whose radius is about 0.4 of its atom's shortest bond.", "The polarisation is averaged over about 0.1 eV.", "r²SCAN puts the magnetic metals Cr, Fe and Co too low in energy beside many of their compounds, so one that has been made can seem unstable, most of all where that element is among its competing phases.", "r²SCAN can give a metal moments that are too large, or that the real one lacks, and can choose the wrong order."], "caution": "Some of these results are doubtful; see the notes after them.", "structure": {"cell": {"a": 6.1}, "sites": [["Nb", "4a", 0, 0, 0], ["Co", "4c", 0.25, 0.25, 0.25], ["Rh", "4d", 0.75, 0.75, 0.75], ["Ga", "4b", 0.5, 0.5, 0.5]], "relaxed_in": "r²SCAN", "starting_structure": "a calculated one from the Open Quantum Materials Database"}, "values": {"magnetic_order": "ferromagnetic", "kind_of_order_is_decided_in_this_method": true, "net_moment_μB_per_formula_unit": 2.0, "magnetisation_T": 0.41, "site_moments_μB": {"Nb": 0.09, "Co": 1.68, "Rh": 0.28}, "spin_polarisation_at_fermi_level_percent": 100, "whole_band_gap_of_the_insulating_spin_eV": 0.68, "list_of_orders": [{"order": "parallel spins", "energy_meV_per_magnetic_atom": 0}, {"order": "spins opposed in 1/4 of the Co–Co pairs at 4.31 Å and half at 6.10 Å", "energy_meV_per_magnetic_atom": 17.6}, {"order": "spins opposed in half of the Co–Co pairs at 4.31 Å and all at 6.10 Å", "energy_meV_per_magnetic_atom": 29}, {"order": "spins opposed in 2/3 of the Co–Co pairs at 4.31 Å and 1/3 at 6.10 Å", "energy_meV_per_magnetic_atom": 29}]}, "ground_state": {"method": "r²SCAN", "program": "dft", "energy_above_hull_meV_per_atom": 26}, "notes_on_the_results": {"notes": ["By their coarse meshes of k-points, the list's energies can be several meV off.", "This is the lowest state found from six collinear starts. The list's distances and energies, per Co, are from rougher runs with fewer k-points, on the structure relaxed from parallel spins. With the two compared states relaxed and with the full k-points, the best other state of short period (spins opposed in half of the pairs at 4.31 Å and all at 6.10 Å) lies 29 meV per Co higher. An order that turns over less often, as with two layers up and two down, or unevenly, as with one spin in four, lies closer to parallel spins, at +17.5 meV per Co with the full k-points, but isn't counted as the best other state. The list leaves out further states, from +34 up.", "It is a half-metal, with its gap in the minority spin."]}}